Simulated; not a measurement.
{"formula": "LaFe9Si4", "space_group": "I4/mcm", "property": "magnetocrystalline anisotropy and orbital moments", "method": {"name": "r²SCAN with spin–orbit coupling, in the projected form, by second variation, summed by tetrahedra, without the spins' canting", "program": "dft", "known_error": "On 20 ferromagnetic metals in our tests, given their measured structures and orders, it had the measured easy direction for 16 and the anisotropy constant within a factor of two for 10, but another order can reverse its sign. r²SCAN has no unique form for spins that can tilt. On 60 random magnets with small cells, in the DFT code but with smearing, older PAW data and coarser k-meshes, the spin–orbit part in its multicollinear form, which we trust less, differed from the projected form's by a median of 21%, and had the other sign for 6."}, "notes": ["The anisotropy is for 0 K, and includes the dipolar energy. We haven't tested the orbital moments against measurements.", "An element's sites are numbered as they come in the structure.", "The remaining notes are on the crystal's structure and ground state.", "r²SCAN puts the magnetic metals Cr, Fe and Co too low in energy beside many of their compounds, so one that has been made can seem unstable, most of all where that element is among its competing phases.", "r²SCAN can give a metal moments that are too large, or that the real one lacks, and can choose the wrong order."], "structure": {"cell": {"a": 8.052, "c": 11.68}, "sites": [["La", "4a", 0, 0, 0.25], ["Fe", "4d", 0, 0.5, 0], ["Fe", "16k", 0.0635, 0.2029, 0], ["Fe", "16l", 0.1148, 0.6148, 0.3219], ["Si", "16l", 0.1786, 0.6786, 0.1201]], "relaxed_in": "r²SCAN", "starting_structure": "a calculated one from the Materials Project"}, "values": {"anisotropy_constant_MJ_per_m3": -1.13, "anisotropy_energy_meV_per_magnetic_atom": -0.15, "easy_plane_at_right_angles_to": "c", "direction_is_clear_of_the_k_point_error": true, "field_that_turns_it_out_of_the_plane_T": 2.1, "spin_magnetisation_T": 1.34, "orbital_moments_μB": {"spins along c": {"La": -0.018, "Fe1": 0.049, "Fe2": 0.049, "Fe3": 0.06, "Si": -0.002}, "spins along a": {"La": -0.016, "Fe1": 0.047, "Fe2": 0.066, "Fe3": 0.058, "Si": -0.003}}}, "ground_state": {"method": "r²SCAN", "program": "dft", "energy_above_hull_meV_per_atom": 33, "magnetic_order": "ferromagnetic"}, "notes_on_the_results": {"notes": ["Spin–orbit coupling is added to the collinear state by second variation. In r²SCAN the spin moments within atomic spheres are La −0.18, Fe1 2.57, Fe2 2.58, Fe3 2.58, Si −0.10 μB.", "The spins lie in the plane at right angles to c. Along c they cost 0.148 meV per magnetic atom more, so K = −1.13 MJ/m³, to within about 0.06 from the k-points and how they are summed.", "In meV per magnetic atom, the energy along a less that along c is made of −0.133 from spin–orbit coupling in second variation with smearing, −0.015 from removing the smearing and −0.001 from the dipolar fields between the atoms (without a sample's shape). Half the change in each element's spin–orbit energy is La +0.012, Fe −0.141, Si −0.003. That splits what two elements cause together equally between them, and would add up to the first part if second order were exact.", "Orbital moments are means over a site's atoms, projected on orthogonalised (Löwdin) atomic orbitals, in second variation, and positive where parallel to the atom's spin.", "As a magnet it has no easy axis, and so no magnetic hardness.", "The dipolar part is summed over the spin density of the run without spin–orbit coupling. It leaves out each atom's field on itself, taking an atom to be all the points that lie nearest to it.", "In its projected form, r²SCAN sees the spin density only along the direction that is being tested, so a tilt of the spins away from that direction has no exchange field. Symmetry lets the spins cant when they lie along some of these directions. The projected form leaves out the energy of that canting, which can exceed the whole anisotropy, and reverse its sign.", "The finest k-mesh has 1,000 points. The directions' energies are summed on it by tetrahedra, which have no smearing but converge more slowly with the k-mesh. The density, the spin and orbital moments and the elements' shares have a Gaussian smearing of 0.1 eV. The PAW data and the cutoff, of 561 eV, are the defaults of the DFT code."]}, "run_times": {"this_property": ["r²SCAN single point (28 atoms, 5×5×5 k-mesh, spin-polarised): 30 s on 8 vCPUs (Intel Xeon).", "NumPy and SciPy, dipolar sum over the spin density: 14 s on 8 vCPUs (Intel Xeon).", "r²SCAN single point with force-theorem magnetic anisotropy, continued from the converged state (28 atoms, 5×5×5 k-mesh, 10×10×10 k-mesh for the non-self-consistent bands, spin-polarised): 7.1 min on 8 vCPUs (Intel Xeon).", "Together these used 62 vCPU-minutes."]}}